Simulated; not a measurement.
{"formula": "GeTe", "space_group": "R3m", "property": "a dopant's or impurity's charge states, levels and formation energy", "of": {"defect": "interstitial Cu"}, "series": ["Guests between the atoms in GeTe (R3m)", "Cu between the atoms in different crystals"], "results": {"r²SCAN+rVV10": {"method": {"name": "r²SCAN+rVV10 supercell at one k-point, searched from several starting structures in PBEsol, with more supplied afterwards, corrected for its size, and set against HSE06's band edges, with the energies of the states that are stable or nearly so from a larger supercell of 100 atoms at four k-points", "program": "VASP 6.6.1 for the supercells and the alignment of the band edges, and our DFT code for the host's permittivities, gap in HSE06 and competing phases, with our own scripts for the search, the relaxations and the size correction", "known_error": "As it's run here, against 10 measured levels of interstitials (all in Si or Ge), this method was 0.08 eV off on average, or 7% of the gap (18% at worst), where guessing mid-gap is 27% off. Any that it didn't find in the gap (2) count as at its edge. That passed our mark. For impurities of all sorts it missed our pass mark in Ge, since it lacked over a fifth of the levels and it often mistook the change from one guest to another: 29 levels were 24% of the gap off on average, and mostly too high. The tests of the method as it's run here weren't blind: the calculation, and our rules for which values count, were refined after results on those cases had been seen, though nothing was fitted to them. Formation energies were checked only for 8 interstitial 3d metals in Si, and were 0.43 eV (16%) from measured ones on average, and mostly too low.", "formation_energies": "They are VASP's, all shifted by under 0.01 eV, which is our DFT code's difference from it on single points at a charge of +1, each with its own elements. That is because VASP's PAW files here are lighter."}, "values": {"host_band_gap_in_HSE06_eV": 0.72, "stable_charges": [1, 0], "transition_levels": [{"charges": "+1/0", "rests_on": "a hydrogen-like model with r²SCAN's band mass", "above_valence_band_eV": 0.72, "below_conduction_band_eV": 0.0, "kind": "shallow donor"}], "formation_energy_with_fermi_level_at_valence_band_top_eV": {"+1": 0.96, "0": 1.68, "-1": 2.47}, "formation_energy_with_fermi_level_in_mid_gap_eV": 1.32, "growth_for_these_energies": {"favours_the_defect": "most", "chemical_potentials_from_elements_at_0_K_eV": {"Cu": -0.2}, "in_equilibrium_with": ["elemental Ge", "solid Cu₅Ge₂Te₇ (structure by analogy)"]}}, "bader_charges": {"method": "Bader's partition of r²SCAN+rVV10's density in our DFT code, on VASP's structures and spins, in units of e. They are usually much smaller than formal charges.", "by_the_cell's_charge": {"+1": {"guest": 0.14, "nearest_neighbours": [{"element": "Ge", "count": 4, "mean_charge": 0.38, "in_the_perfect_crystal": 0.39}, {"element": "Te", "count": 3, "mean_charge": -0.35, "in_the_perfect_crystal": -0.39}]}}}, "second_code": {"method": "Our DFT code repeated the stable states in r²SCAN+rVV10 as single points on VASP's structures and spins, with its own PAW files and its own energies of the elements. It then searched each for a lower electronic state, with the spin free and the atoms held. The structures, the band edges, any change in a larger supercell and any hydrogen-like estimate are taken from the first calculation, so those aren't checked.", "formation_energy_from_the_elements_in_mid_gap": {"VASP_eV": 1.11, "dft_eV": 1.11, "difference_as_percent": -0.3}, "search_by_charge": {"+1": "It found no state more than 0.05 eV lower."}}}, "HSE06": {"method": {"name": "HSE06 supercell at one k-point, with the atoms relaxed from where r²SCAN+rVV10 left them after a search in PBEsol, and from the structures that were supplied afterwards, and corrected for its size, with r²SCAN+rVV10's changes of energy in a larger supercell of 100 atoms at four k-points", "program": "Our DFT code, after the semilocal runs in VASP 6.6.1, with our own scripts for the search, the relaxations and the size correction", "known_error": "As it's run here, against 9 measured levels of interstitials (all in Si or Ge), this method was 0.13 eV off on average, or 12% of the gap (28% at worst), where guessing mid-gap is 26% off. Any that it didn't find in the gap (2) count as at its edge. That missed our pass mark, since it lacked over a fifth of the levels. It gave no value for 1 more. For impurities of all sorts it missed our pass mark in Ge, since it lacked over a fifth of the levels and it often mistook the change from one guest to another: 30 levels were 24% of the gap off on average, and mostly too high. The tests of the method as it's run here weren't blind: the calculation, and our rules for which values count, were refined after results on those cases had been seen, though nothing was fitted to them."}, "values": {"host_band_gap_eV": 0.72, "stable_charges": [1, 0], "transition_levels": [{"charges": "+1/0", "rests_on": "a hydrogen-like model with r²SCAN's band mass", "above_valence_band_eV": 0.72, "below_conduction_band_eV": 0.0, "kind": "shallow donor"}]}}, "DD-RSH-CAM": {"method": {"name": "DD-RSH-CAM supercell at one k-point, with the atoms relaxed from where r²SCAN+rVV10 left them after a search in PBEsol, and from the structures that were supplied afterwards, and corrected for its size, with r²SCAN+rVV10's changes of energy in a larger supercell of 100 atoms at four k-points", "program": "Our DFT code, after the semilocal runs in VASP 6.6.1, with our own scripts for the search, the relaxations and the size correction", "known_error": "As it's run here, against 9 measured levels of interstitials (all in Si or Ge), this method was 0.23 eV off on average, or 20% of the gap (54% at worst), and mostly too high, where guessing mid-gap is 26% off. Any that it didn't find in the gap (2) count as at its edge. That missed our pass mark, since it lacked over a fifth of the levels. It gave no value for 1 more. For impurities of all sorts it missed our pass mark in Ge, since it lacked over a fifth of the levels and it often mistook the change from one guest to another: 30 levels were 23% of the gap off on average, and mostly too high. The tests of the method as it's run here weren't blind: the calculation, and our rules for which values count, were refined after results on those cases had been seen, though nothing was fitted to them."}, "values": {"host_band_gap_eV": 0.54, "stable_charges": [1, 0], "transition_levels": [{"charges": "+1/0", "rests_on": "a hydrogen-like model with r²SCAN's band mass", "above_valence_band_eV": 0.54, "below_conduction_band_eV": 0.0, "kind": "shallow donor"}]}}}, "agreement": "The functionals r²SCAN+rVV10, HSE06 and DD-RSH-CAM agree that this defect can turn positive (a donor level), and that it is stable at a charge of +1 and 0. A level counts here however deep it is, and needn't dope the crystal. The one level that can be compared is (+1/0): r²SCAN+rVV10, HSE06 and DD-RSH-CAM make it shallow by the same hydrogen-like model, and differ by under 1% of the gap. These results aren't independent: they share the structures that were supplied, the hybrids otherwise start from r²SCAN+rVV10's structures and spins, or from each other's, and try no other charge, and r²SCAN+rVV10 takes HSE06's band edges.", "formation_energy_from_the_elements_in_mid_gap": {"about": "The guest comes from its element at 0 K, and any atom that it replaces returns to its own, so no compound limits their chemical potentials. The Fermi level is in the middle of HSE06's gap, and each method has its own lowest charge there. The elements have r²SCAN's structures and magnetic orders in each method, but for weak moments and moves worth under 0.05 eV, and any change that r²SCAN found in a larger supercell is added in each. Unless it's noted otherwise, the r²SCAN and rev-vdW-DF2 values are VASP's, shifted by our DFT code's difference from it on single points in r²SCAN. The HSE06 value comes from the same code and supercells as its levels, with no dispersion forces. The rev-vdW-DF2 value comes from single points in VASP on r²SCAN's structures and spins, at each charge within 0.5 eV of the lowest in r²SCAN. HSE06's and rev-vdW-DF2's formation energies haven't been checked against measurements.", "r²SCAN+rVV10": {"program": "VASP, shifted towards our DFT code", "charge": 1, "energy_eV": 1.11}, "HSE06": {"program": "our DFT code", "charge": 1, "energy_eV": 0.96, "by_charge_with_fermi_level_at_valence_band_top_eV": {"+1": 0.6}}, "rev-vdW-DF2": {"program": "VASP, shifted towards our DFT code", "charge": 1, "energy_eV": 1.11}, "agreement": {"on_the_sign": "they agree", "spread_eV": 0.15, "spread_as_percent_of_the_mean_size": 14}}, "explaining_quantities": {"about": "These are for the first supercell, and the charges that came out stable, except those whose energy is only an estimate. Each functional relaxes from the last one's structure, and stops once it's predicted to gain under 8 meV more (16 in r²SCAN, after its first step), so distances may be a few hundredths of an Å off its own minimum, or still the last one's. One k-point can split bonds that should be equal, by as much as 6% for a soft centre in a narrow gap, and so a splitting of that size doesn't show a real distortion. A guest's move off its site may be false too. Orbitals are Kohn–Sham ones at the supercell's one k-point, which misses the band edges, and count from that functional's own valence-band top with no correction for the cell's charge, so they aren't transition levels. The nearest atoms needn't all be bonded.", "host_band_edges_on_r²SCAN+rVV10's_structure_with_the_mean_potentials_aligned": {"r²SCAN+rVV10": {"valence_band_top_eV": 0.0, "conduction_band_bottom_eV": 0.52}, "HSE06": {"valence_band_top_eV": -0.11, "conduction_band_bottom_eV": 0.61}}, "host_static_permittivity_in_r²SCAN_principal_values": [39.2, 105.8, 105.8], "r²SCAN+rVV10": {"moments_and_shares": "within VASP's atomic spheres", "by_charge": {"+1": {"nearest_atoms_Å": {"Ge": [2.39, 2.86, 2.88, 2.9], "Te": [2.54, 2.55, 2.58]}, "largest_move_of_a_host_atom_Å": 0.31, "the_cell's_moment_μB": 0, "highest_filled_orbital": {"eV": -0.43, "percent_on_the_guest": 2}, "lowest_empty_orbital": {"eV": 0.75, "percent_on_the_guest": 4}}}}, "HSE06": {"moments_and_shares": "Hirshfeld's and Voronoi's, in our DFT code", "by_charge": {"+1": {"nearest_atoms_Å": {"Ge": [2.4, 2.87, 2.89, 2.9], "Te": [2.55, 2.55, 2.58]}, "largest_move_of_a_host_atom_Å": 0.33, "the_cell's_moment_μB": 0, "highest_filled_orbital": {"eV": -0.5, "percent_on_the_guest": 1}, "lowest_empty_orbital": {"eV": 1.01, "percent_on_the_guest": 3}}}}, "DD-RSH-CAM": {"moments_and_shares": "Hirshfeld's and Voronoi's, in our DFT code", "by_charge": {"+1": {"nearest_atoms_Å": {"Ge": [2.42, 2.88, 2.9, 2.91], "Te": [2.57, 2.57, 2.6]}, "largest_move_of_a_host_atom_Å": 0.34, "the_cell's_moment_μB": 0, "highest_filled_orbital": {"eV": -0.49, "percent_on_the_guest": 1}, "lowest_empty_orbital": {"eV": 0.81, "percent_on_the_guest": 2}}}}}, "structure": {"host": {"relaxed_in": "r²SCAN+rVV10", "relaxed_by": "our DFT code", "cell": {"a": 4.171, "c": 10.808}, "sites": [["Ge", "3a", 0, 0, 0], ["Te", "3a", 0, 0, 0.4678]], "starting_structure": "a calculated one from the Materials Project"}, "defect_in_r²SCAN+rVV10": {"supercell_vectors_Å": [[0.0, 0.0, -10.808], [10.428, 6.021, -3.603], [0.0, -12.042, -3.603]], "the_16_nearest_atoms_from_the_guest_by_charge_Å": {"+1": [["Ge", 0.05, 0.02, 2.39], ["Te", -2.17, 1.32, -0.02], ["Te", 0.07, -2.54, -0.03], ["Te", 2.24, 1.28, -0.03], ["Ge", -2.08, -1.21, -1.54], ["Ge", 0.0, 2.42, -1.55], ["Ge", 2.1, -1.24, -1.56], ["Te", 0.03, 0.01, -3.59], ["Te", -2.05, -1.19, 3.65], ["Te", 0.05, 2.46, 3.65], ["Te", 2.17, -1.2, 3.66], ["Ge", -4.15, 0.0, 2.08], ["Ge", -2.06, -3.61, 2.08], ["Ge", -2.08, 3.6, 2.09], ["Ge", 2.11, 3.61, 2.08], ["Ge", 2.09, -3.62, 2.09]]}}}, "notes": {"on all the methods": ["Charges from +3 to −1 were calculated, in a supercell of 50 atoms whose images lie 10.8 Å apart. There, at one mean-value k-point, away from Γ, VASP relaxed 43 defect structures with PBEsol, and then, with r²SCAN+rVV10, the best at each charge that the defect held. A relaxation stops, often at its first step in the second functional, once it is predicted to gain under 4 meV more in the first or 8 meV in the second (16 after its first step), and that gain is counted. One that runs out of steps may have up to 50 meV left. The size correction (after Kumagai and Oba) uses a static permittivity of 39 to 106 by axis. Of the structures in PBEsol, 28 began from random places, at charges of +1, 0 and −1, and three of these came to no usable end. Where PBEsol left other forms near the best there, the lowest few were relaxed in r²SCAN+rVV10 too. Last, three in PBEsol began from the best structure of a nearby charge. That stage, with its finds carried to nearby charges, lowered the first supercell's own state by 0.07 eV at +1 and 0.09 eV at 0. After all that, one more structure was supplied, since other runs of ours suggested a lower state or a further stable charge. At −1 there was one that we had reached by relaxations, at this charge or others, from a starting structure with the guest in a host atom's place and that atom beside it. That one was relaxed in r²SCAN+rVV10 in the first supercell and, if it was sound there, in the larger one, which decides. That lowered r²SCAN+rVV10's own state by 0.26 eV at −1. Each form that we had reached so was also tried in PBEsol at any nearby charge where it seemed promising, and only the best were supplied.", "But for what was supplied, only its likeliest places and some random ones were calculated, so a lower one may have been missed.", "A guest that takes a host atom's site, and leaves that atom between the others, can count as this defect too, but the search often misses such forms. The values aren't compared with those of the two as separate defects, which may cost less.", "Only the nearest neighbours are listed, so longer bonds may be left out.", "Every value leaves out spin–orbit coupling, which in r²SCAN+rVV10 narrows the host's gap by 0.10 eV (20%).", "The host was relaxed with its symmetry kept. On a coarser k-mesh that both codes took, VASP's gap with the supercell's PAW files differs from our DFT code's in HSE06 by −0.020 eV (−2.7%), and in DD-RSH-CAM by +0.030 eV (+5.5%).", "DD-RSH-CAM's share of exact exchange comes from the electronic permittivity in r²SCAN, and wasn't made self-consistent. Fitted to the screening in the random-phase approximation on r²SCAN's bands, its inverse range is 1.21 Å⁻¹.", "The search can still miss a lower structure. In 91 settled defects of a random sample, twelve further random starting structures at each charge that they held lowered the least energy at some Fermi level by over 0.1 eV in 11, in r²SCAN's first supercell. The median of those falls was 0.4 eV (17% of the gap), and the largest 1.9 eV. Counting unstable charges too, 27 of 424 states fell by over 0.1 eV. This record's values include no such further random structures.", "At a charge of +1 and 0, the stage with random starts replaced the search's earlier state, for a gain of under 0.5 eV. That earlier state didn't go on to any larger supercell or hybrid, where it could be the lower. ", "To scale any error here, 0.1 eV is 14% of this crystal's gap in HSE06. The tests and other runs of ours that the methods' notes cite mostly used earlier builds of the programs."], "on r²SCAN+rVV10": ["Aligned by the mean electrostatic potential, HSE06's valence-band top lies 0.11 eV below r²SCAN+rVV10's, and its conduction-band bottom 0.09 eV above r²SCAN+rVV10's, whose gap is 0.52 eV with the supercell's settings. Unless it is said below, a deep level stays put while those edges move, so its depth changes by that edge's shift.", "With r²SCAN+rVV10, VASP also relaxed the states that are stable or nearly so in a larger supercell, of 100 atoms whose images lie 14.0 Å apart, and corrected them likewise. That changed their energies by +0.02 eV at +1, +0.08 eV at 0 and +0.26 eV at −1. In that cell they and the perfect crystal were last relaxed with four k-points in place of one, which by itself changed their energies by up to 0.11 eV, except that a state with a trapped or a widely spread carrier kept one, and takes that change from a state without it. One k-point had distorted the perfect crystal there, by 0.06 Å (root mean square), which the four undid. The first supercell keeps such a distortion, of 0.04 Å in r²SCAN+rVV10, so its structures are less sure. The results include those changes, while the structures are the first cell's. Any other charge takes the change of the nearest one that was repeated. Counting from the valence-band top, the first cell alone gave (+1/−1) at 0.63 eV.", "The level (+1/0) is shallow: no deeper state of its electron was found by a search that began in PBEsol, and a hydrogen-like model with a calculated band mass of 0.19 free-electron masses binds it by under 0.01 eV. No negative state was found to be stable in the gap (though the crossing (+1/−1) lies only 0.03 eV inside the conduction band).", "At a charge of +1, it has 4 Ge at 2.39 to 2.90 Å and 3 Te at 2.54 to 2.58 Å.", "At a charge of −1 it or the atoms near it can rearrange, but the best such structure that was found misses being stable by 0.07 eV where it comes nearest: it has 1 Ge at 2.32 Å and 3 Te at 2.57 to 2.61 Å, and one Ge atom has moved 1.2 Å away from it.", "From its element at 0 K, whatever else that would form, it costs 0.20 eV less.", "Where Cu has a partly filled d or f shell, its levels are less sure, since r²SCAN misplaces such a shell.", "The chemical potentials rest on energies at 0 K in r²SCAN+rVV10, by our DFT code, of the elements, the host and any competing phases, each relaxed within its symmetry and searched for lower magnetic states in small cells. Those phases were picked from lists of known and predicted crystals by earlier calculations and learned potentials' estimates, so one may have been missed. Unmeasured cells that seem to be only the host with a little of the guest weren't counted.", "The potentials depend on a compound of which our lists have no measured structure. If it isn't really so stable, the defect would usually cost less."], "on HSE06": ["Our DFT code then relaxed the perfect cell and four of the defect's structures in HSE06, on the same lattice but without dispersion forces. The perfect cell's atoms moved by up to 0.01 Å, which gained 0.01 eV, and the defect's structures were given the same moves beforehand. The valence-band top and the gap of 0.72 eV are HSE06's by our DFT code for the crystal's own cell, whose atoms were relaxed likewise, but on a k-mesh and with its symmetry kept. That hardly changed the gap.", "At each structure's end our DFT code searched for a lower electronic state, with the net spin free. The atoms were held in that search, so it can miss a state that is lower only once they have moved. For the states that count it found none more than 0.03 eV lower.", "Last, this hybrid relaxed the defect straight from each supplied structure. At −1 that gave the state that counts, whose gain on relaxing is from there.", "With r²SCAN+rVV10, VASP also relaxed the states that are stable or nearly so in a larger supercell, of 100 atoms whose images lie 14.0 Å apart, and corrected them likewise. That changed their energies by +0.02 eV at +1, +0.08 eV at 0 and +0.26 eV at −1. In that cell they and the perfect crystal were last relaxed with four k-points in place of one, which by itself changed their energies by up to 0.11 eV, except that a state with a trapped or a widely spread carrier kept one, and takes that change from a state without it. One k-point had distorted the perfect crystal there, by 0.06 Å (root mean square), which the four undid. The first supercell keeps such a distortion, of 0.04 Å in r²SCAN+rVV10, so its structures are less sure. HSE06 wasn't run in that cell, and its energies at those charges are given the same changes. Any other charge takes the change of the nearest one that was repeated.", "As the Fermi level rises through the gap, the defect's charge goes from +1 to 0. (+1/0) is shallow: no deeper state of its electron was found, and a hydrogen-like model with a calculated band mass of 0.19 free-electron masses binds it by under 0.01 eV. No negative state was found to be stable in the gap (though the crossing (+1/−1) lies only 0.03 eV inside the conduction band).", "Counting from the valence-band top, the study from r²SCAN+rVV10's energies, in the same gap, has (+1/0) shallow, under 0.01 eV from the conduction-band bottom by a hydrogen-like model.", "At a charge of +1, it has 4 Ge at 2.40 to 2.90 Å and 3 Te at 2.55 to 2.58 Å.", "At a charge of −1 it can rearrange, but the best such structure that was found misses being stable by 0.07 eV where it comes nearest: it has 1 Ge at 2.34 Å and 3 Te at 2.61 Å, and one Ge atom has moved 1.2 Å away from it.", "The defect's own relaxation in HSE06 gained 0.01 eV at +1, 0.02 eV at 0 and 0.02 eV at −1.", "Where Cu has a partly filled d or f shell, its levels are less sure, since its starting structures and spins come mostly from semilocal functionals, and a hybrid too can misplace such a shell.", "A shallow level's depth isn't the hybrid's own, since the model takes the mass and permittivity that the study in r²SCAN used."], "on DD-RSH-CAM": ["Our DFT code then relaxed the perfect cell and four of the defect's structures in DD-RSH-CAM, on the same lattice but without dispersion forces. The perfect cell's atoms moved by up to 0.01 Å, which gained 0.01 eV, and the defect's structures were given the same moves beforehand. The valence-band top and the gap of 0.54 eV are DD-RSH-CAM's by our DFT code for the crystal's own cell, whose atoms were relaxed likewise, but on a k-mesh and with its symmetry kept. That narrowed the gap by 0.01 eV. DD-RSH-CAM's share of exact exchange falls from 100% at short range to 3% at long range, which is the inverse of the crystal's electronic permittivity, and is half way between at 0.4 Å.", "At each structure's end our DFT code searched for a lower electronic state, with the net spin free. The atoms were held in that search, so it can miss a state that is lower only once they have moved. For the states that count it found none more than 0.03 eV lower.", "Last, this hybrid relaxed the defect straight from each supplied structure. At −1 that gave the state that counts, whose gain on relaxing is from there.", "With r²SCAN+rVV10, VASP also relaxed the states that are stable or nearly so in a larger supercell, of 100 atoms whose images lie 14.0 Å apart, and corrected them likewise. That changed their energies by +0.02 eV at +1, +0.08 eV at 0 and +0.26 eV at −1. In that cell they and the perfect crystal were last relaxed with four k-points in place of one, which by itself changed their energies by up to 0.11 eV, except that a state with a trapped or a widely spread carrier kept one, and takes that change from a state without it. One k-point had distorted the perfect crystal there, by 0.06 Å (root mean square), which the four undid. The first supercell keeps such a distortion, of 0.04 Å in r²SCAN+rVV10, so its structures are less sure. DD-RSH-CAM wasn't run in that cell, and its energies at those charges are given the same changes. Any other charge takes the change of the nearest one that was repeated.", "As the Fermi level rises through the gap, the defect's charge goes from +1 to 0. (+1/0) is shallow: no deeper state of its electron was found, and a hydrogen-like model with a calculated band mass of 0.19 free-electron masses binds it by under 0.01 eV. No negative state was found to be stable in the gap (though the crossing (+1/−1) lies only 0.09 eV inside the conduction band).", "Counting from the valence-band top, the study from r²SCAN+rVV10's energies, in HSE06's gap of 0.7 eV, has (+1/0) shallow, under 0.01 eV from the conduction-band bottom by a hydrogen-like model.", "At a charge of +1, it has 4 Ge at 2.42 to 2.91 Å and 3 Te at 2.57 to 2.60 Å.", "At a charge of −1 it can rearrange, but the best such structure that was found misses being stable by 0.18 eV where it comes nearest: it has 1 Ge at 2.36 Å and 3 Te at 2.62 to 2.65 Å, and one Ge atom has moved 1.2 Å away from it.", "The defect's own relaxation in DD-RSH-CAM gained 0.03 eV at +1, 0.03 eV at 0 and 0.04 eV at −1.", "Where Cu has a partly filled d or f shell, its levels are less sure, since its starting structures and spins come mostly from semilocal functionals, and a hybrid too can misplace such a shell.", "A shallow level's depth isn't the hybrid's own, since the model takes the mass and permittivity that the study in r²SCAN used."]}, "run_times": ["HSE06 single point, with a search for lower states, in our DFT code (50 atoms): 11 s on one H200.", "HSE06 relaxation, with a search for lower states, in our DFT code (50 atoms): 19 s on one H200.", "HSE06 band edges of the host in our DFT code, 2 runs (2 atoms): 7 to 10 s each on 16 vCPUs (AMD EPYC).", "HSE06 relaxation of the host's own cell in our DFT code (2 atoms): 12 s on 8 vCPUs (AMD EPYC).", "HSE06 relaxation, with a search for lower states, in our DFT code, 3 runs (51 atoms): 265 to 1,322 s each on 8 vCPUs (AMD EPYC).", "DD-RSH-CAM single point, with a search for lower states, in our DFT code (50 atoms): 24 s on one H200.", "DD-RSH-CAM relaxation, with a search for lower states, in our DFT code (50 atoms): 12 s on one H200.", "DD-RSH-CAM band edges of the host in our DFT code, 2 runs (2 atoms): 10 to 13 s each on 16 vCPUs (AMD EPYC).", "DD-RSH-CAM relaxation of the host's own cell in our DFT code (2 atoms): 9 s on 8 vCPUs (AMD EPYC).", "DD-RSH-CAM relaxation, with a search for lower states, in our DFT code, 3 runs (51 atoms): 358 to 898 s each on 8 vCPUs (AMD EPYC).", "HSE06 relaxation, with a search for lower states, in our DFT code (51 atoms): 19 s on one H100.", "DD-RSH-CAM relaxation, with a search for lower states, in our DFT code (51 atoms): 22 s on one H100.", "HSE06 single point of a reference in our DFT code (1 atoms): 14 s on 8 vCPUs (AMD EPYC).", "r²SCAN+rVV10 single point, with a search for lower states, in our DFT code, 2 runs (50 to 51 atoms): 44 to 68 s each on 8 vCPUs (AMD EPYC).", "r²SCAN+rVV10 single point of a reference in our DFT code (1 atoms): 3 s on 8 vCPUs (AMD EPYC)."]}